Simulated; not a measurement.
{"formula": "Rb2KNbOF5", "space_group": "I4mm", "property": "Bader charges", "method": {"name": "r²SCAN, with Bader's analysis of the density", "program": "our DFT code", "known_error": "In our tests on over 100 crystals, our DFT code's and VASP's mean charges of an element differed by 0.01 e in the median, and by about 0.3 e at most, in perchlorates, where our DFT code's match a calculation with all the electrons."}, "notes": ["A Bader charge is not an oxidation state: in a salt it's usually smaller, and in an alloy it also counts how the atoms share the space.", "Our own script averages the atoms' charges, and gives any maximum of the density on a bond between two like atoms of a non-metal or metalloid to those atoms.", "The remaining notes are on the crystal's structure and ground state.", "r²SCAN can choose the wrong magnetic order, or give one to a crystal that really has none."], "caution": "The crystal's structure or ground state is in some doubt; see the notes after the results.", "structure": {"cell": {"a": 6.43, "c": 9.048}, "sites": [["Rb", "4b", 0, 0.5, 0], ["K", "2a", 0, 0, 0.2377], ["Nb", "2a", 0, 0, 0.7514], ["O", "2a", 0, 0, 0.9482], ["F", "2a", 0, 0, 0.516], ["F", "8c", 0.2251, 0.2251, 0.7203]], "relaxed_in": "r²SCAN", "starting_structure": "a calculated one from the Alexandria database"}, "values": {"mean_charges_e": {"Rb": 0.91, "K": 0.88, "Nb": 2.53, "O": -1.17, "F": -0.81}, "mean_basin_volumes_Å3": {"Rb": 27.8, "K": 17.8, "Nb": 10.9, "O": 19.0, "F": 16.8}}, "ground_state": {"method": "r²SCAN", "program": "our DFT code", "energy_above_hull_meV_per_atom": 27, "magnetic_order": "ferromagnetic", "kind_of_order_is_decided_in_this_method": false}, "notes_on_the_results": {"notes": ["The remaining notes are on the crystal's structure and ground state.", "The magnetic order is undecided, since the lowest states are too close to rank with confidence.", "The gap depends on the order: in r²SCAN and on the same k-points, another state, with opposed spins and no net moment, has a gap that is 0.06 eV wider.", "Without a U, the gap in r²SCAN of a compound with moments on an open d shell can be several times too narrow."]}, "run_times": {"this_property": ["Our DFT code, r²SCAN single point with Bader charges (10 atoms, 192 k-points, spin-polarised): 29 s on 4 vCPUs (Intel Xeon)."]}}